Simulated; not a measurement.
{"formula": "CdBeS2", "space_group": "P-4m2", "property": "lattice thermal conductivity", "of": {"temperature_K": 600}, "method": {"name": "the phonons' Boltzmann equation with three-phonon, four-phonon and isotope scattering, and wave-like tunnelling between branches, on forces from r²SCAN", "program": "The DFT code, phono3py 4.13 and FourPhonon 1.3, with our own scripts for the force constants", "known_error": "In our test of r²SCAN near 300 K on 44 crystals that are bonded in three dimensions, it lay typically 13% above single crystals' measured values and 50% above polycrystals', and one in ten was off by a factor of 2."}, "notes": ["Cd and Be are ordered here on sites with like surroundings, over which a real sample may mix them at random. The conductivity is the ordered model's. Scattering by disorder is left out, so the disordered alloy's may be several times lower, above all where it mixes unlike masses.", "The conductivity is a mean over directions, for the perfect lattice as it is at 0 K, whether or not that survives to this temperature.", "The force constants were fitted to the forces in 128 randomly displaced supercells, with Born charges found by perturbation theory with r²SCAN.", "The strongest bonds set the cubic forces' share, which says little of a loosely held atom.", "The carriers' medians are weighted by the heat that each mode carries, and that of the free path needn't be the product of the other two. These medians follow whichever modes still carry the heat, so more scattering can raise them.", "Branches are counted from the lowest at each wavevector.", "The phonons' mesh has 3,971 wavevectors, and a listed mode's share of the heat is that of all its equivalent wavevectors together. The modes nearest Γ also stand for the longer waves that the mesh misses, so their shares, and those of the lowest frequencies, depend on the mesh. The four-phonon rates are sampled at random, so the lifetime and share of a mode that is scattered mostly that way can be far off.", "Tunnelling between branches is in the conductivity, and is left out of the shares of the heat and of the medians.", "Wavevectors q are in the reciprocal axes of the conventional cell.", "The remaining notes are on the crystal's structure and ground state.", "The gap in r²SCAN is typically 20 to 30% too narrow, by our tests."], "structure": {"cell": {"a": 3.709, "c": 5.618}, "sites": [["Cd", "1a", 0, 0, 0], ["Be", "1c", 0.5, 0.5, 0.5], ["S", "2g", 0, 0.5, 0.3013]], "relaxed_in": "r²SCAN", "starting_structure": "a calculated one from the Open Quantum Materials Database"}, "values": {"conductivity_W_per_m_K": 5.8, "conductivity_by_axis_W_per_m_K": {"a": 6.5, "b": 6.5, "c": 4.6}, "isotopically_pure_conductivity_W_per_m_K": 5.9, "conductivity_in_100_nm_grains_W_per_m_K": 3.8, "conductivity_by_axis_within_one_100_nm_grain_W_per_m_K": {"a": 4.6, "b": 4.6, "c": 2.3}, "frequency_below_which_heat_is_carried_in_100_nm_grains_cm-1": {"50%": 82, "90%": 234}, "percent_of_heat_by_the_lowest_three_branches_in_100_nm_grains": 60, "lattice_thermal_diffusivity_mm2_per_s": 2.9, "isochoric_heat_capacity_MJ_per_m3_K": 2.05, "heat_carriers": {"median_free_path_nm": 26, "median_speed_km_per_s": 2.7, "median_lifetime_ps": 11, "percent_of_heat_capacity_that_carries_half_the_heat": 1.3}, "frequency_below_which_heat_is_carried_cm-1": {"50%": 56, "90%": 200}, "percent_of_heat_by_frequency_cm-1": {"0 to 50": 46, "50 to 100": 27, "100 to 150": 8, "150 to 200": 10, "200 to 250": 5, "250 to 300": 3, "over 300": 3}, "percent_of_heat_by_branch": {"1": 24, "2": 25, "3": 24, "4": 14, "5": 8, "6": 1, "7 to 12": 4}, "modes_that_carry_the_most_heat": [{"branch": 3, "at": "q = (1/19, 0, 0)", "equivalent_wavevectors": 4, "frequency_cm-1": 26, "speed_km_per_s": 5.2, "lifetime_ps": 83, "percent_of_heat": 3.8}, {"branch": 1, "at": "q = (1/19, 0, 0)", "equivalent_wavevectors": 4, "frequency_cm-1": 11, "speed_km_per_s": 2.2, "lifetime_ps": 460, "percent_of_heat": 3.7}, {"branch": 3, "at": "q = (0, 0, 1/11)", "equivalent_wavevectors": 2, "frequency_cm-1": 30, "speed_km_per_s": 5.6, "lifetime_ps": 120, "percent_of_heat": 3.6}, {"branch": 2, "at": "q = (1/19, 0, 0)", "equivalent_wavevectors": 4, "frequency_cm-1": 15, "speed_km_per_s": 3.2, "lifetime_ps": 160, "percent_of_heat": 2.7}, {"branch": 1, "at": "q = (1/19, 0, 1/11)", "equivalent_wavevectors": 8, "frequency_cm-1": 19, "speed_km_per_s": 2.5, "lifetime_ps": 120, "percent_of_heat": 2.4}, {"branch": 3, "at": "q = (1/19, 0, 1/11)", "equivalent_wavevectors": 8, "frequency_cm-1": 41, "speed_km_per_s": 5.3, "lifetime_ps": 26, "percent_of_heat": 2.3}, {"branch": 2, "at": "q = (1/19, 0, 1/11)", "equivalent_wavevectors": 8, "frequency_cm-1": 20, "speed_km_per_s": 2.8, "lifetime_ps": 74, "percent_of_heat": 1.8}, {"branch": 3, "at": "q = (1/19, 1/19, 0)", "equivalent_wavevectors": 4, "frequency_cm-1": 33, "speed_km_per_s": 4.6, "lifetime_ps": 54, "percent_of_heat": 1.7}], "heat_capacity_weighted_anharmonic_linewidth_percent_of_frequency": 3.0, "cubic_forces_at_classical_thermal_displacements_percent_of_harmonic": 26, "four_phonon_percent_of_heat_carrying_phonons_scattering": 16, "tunnelling_percent_of_conductivity": 3}, "ground_state": {"method": "r²SCAN", "program": "dft", "energy_above_hull_meV_per_atom": 95, "magnetic_order": "none"}, "notes_on_the_results": {"notes": ["The conductivity would be 20% higher without four-phonon scattering, and 2% lower in the relaxation-time approximation.", "Our own correction for the longest sound waves, which phono3py's mesh samples poorly, gives 11% of the conductivity.", "The grains' walls are taken to scatter every phonon. The conductivity in grains includes 0.15 W/(m K) of tunnelling, which was calculated again with the walls' scattering added to the modes' widths. The values by axis within one grain include tunnelling.", "By the fitted force constants, the lowest optical mode at Γ is 113 cm⁻¹, moving the atoms mostly perpendicular to c, with 55% of its kinetic energy on S, 31% on Cd and 15% on Be; and the lowest mode of the waves that double the cell, at Z, is 51 cm⁻¹, moving the atoms mostly perpendicular to c, with 81% of its kinetic energy on Cd and 17% on S. A mode can be low because its atoms are heavy, so these shares needn't show which atom is held most loosely.", "A separate calculation of its harmonic spectrum, by frozen waves, found no imaginary mode at its own wavevectors."]}, "run_times": {"this_property": ["Drawing of randomly displaced supercells: 1 s on 4 vCPUs (AMD EPYC).", "r²SCAN single point, 120 runs: from 10 s (16 atoms, 18 k-points) to 45 s (28 atoms, 18 k-points) on 4 vCPUs (Intel Xeon), summing to 42 min.", "r²SCAN single point, 12 runs: from 8 s to 14 s (both of those: 32 atoms, 3×3×3 k-mesh) on 16 vCPUs, summing to 2.0 min.", "r²SCAN DFPT permittivity and Born charges with their ground state (4 atoms, 192 k-points, further k-points of its own for the field's response): 22 s on 4 vCPUs (Intel Xeon).", "phono3py and FourPhonon, phonon Boltzmann transport with three-phonon scattering and randomly sampled four-phonon processes, after a fit of force constants to given forces (4 atoms, 3,971 three-phonon q-points): 2.6 min on 16 vCPUs (AMD EPYC).", "Together these used 4.1 vCPU-hours."]}}